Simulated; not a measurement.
{"formula": "Sn0.929Hf0.071O2", "space_group": "P4_2/mnm", "property": "random alloy", "of": {"alloy": "Sn1-xHfxO2", "x": 0.071}, "method": {"name": "r²SCAN on a special quasirandom cell of 126 atoms, at 0 K and without the entropy of mixing; the gap is HSE06's without spin–orbit coupling, self-consistent on one k-point, plus what a dense mesh adds in the end members, and with degenerate band edges averaged", "program": "The DFT code, and icet 4.0 for the arrangement", "known_error": "In our tests on 31 oxides and halides of Zn, Cd, Ga, In, Ge, Sn or Sb, HSE06's gap was nearly always narrower than the measured one, by 0.55 eV on average."}, "notes": ["In our tests two codes' mixing energies differed by up to 1.3 meV per atom, which here would be 0.06 eV in the interaction parameter.", "The cell holds only 3 Hf atoms, so it is a rough stand-in for a random alloy, above all for the bowing.", "The distances are means over each shared site's 6 nearest atoms.", "The formation energy is relative to hcp Hf, grey Sn and O₂ molecules."], "values": {"band_gap_eV": 3.06, "band_gap_with_spin_orbit_eV": 3.07, "gap_type": "direct", "valence_top_at": "Γ", "conduction_bottom_at": "Γ", "bowing_at_this_x_eV": -0.32, "end_members_gaps_in_this_structure_eV": {"SnO2": 2.84, "HfO2": 5.63}, "mixing_energy_meV_per_atom": 4.4, "interaction_parameter_eV_per_shared_site": 0.197, "formation_energy_eV_per_atom": -2.0, "density_g_per_cm3": 7.07, "volume_Å3_per_atom": 12.13, "volume_above_vegards_law_percent": 0.1, "mean_nearest_neighbour_distances_Å": {"Sn–O": 2.06, "Hf–O": 2.08}}, "structure": {"cell": {"a": 4.766, "c": 3.204}, "sites": [[{"Sn": 0.929, "Hf": 0.071}, "2a", 0, 0, 0], ["O", "4f", 0.3057, 0.3057, 0]], "relaxed_in": "r²SCAN", "starting_structure": "one between the relaxed SnO2 and HfO2, both begun in the structure of SnO2, which is a measured one from the Crystallography Open Database"}, "ground_state": {"method": "r²SCAN", "program": "dft", "energy_above_hull_meV_per_atom": 7}, "notes_on_the_results": {"notes": ["The structure is the supercell's average, in SnO2's symmetry, and the atoms lie up to 0.03 Å from its sites. A learned potential took the relaxation's first steps, and DFT finished it."]}, "run_times": {"this_property": ["r²SCAN single point, 4 runs (6 atoms): from 4 s (72 k-points) to 11 s (168 k-points) on 4 vCPUs, summing to 29 s.", "r²SCAN relaxation (6 atoms, 175 k-points, 5 steps): 5 s on 4 vCPUs (Intel Xeon).", "r²SCAN single point with band energies, 2 runs (6 atoms, 175 k-points): 4 s (bands at 3 k-points) and 9 s (bands at 93 k-points) on 4 vCPUs (Intel Xeon).", "r²SCAN+SOC single point with band energies (6 atoms, 72 k-points, bands at 9 k-points): 6 s on 4 vCPUs (Intel Xeon).", "The learned potential PET-MAD, first guess at the structure, which DFT may not use (6 atoms): 11 s on 4 vCPUs (AMD EPYC).", "r²SCAN single point, 4 runs (6 atoms): from 7 s (175 k-points, spin-polarised) to 9 s (90 k-points, spin-polarised) on 4 vCPUs (AMD EPYC), summing to 30 s.", "r²SCAN relaxation, 3 runs (6 atoms): from 5 s (72 k-points, 2 steps) to 8 s (54 k-points, 7 steps) on 4 vCPUs (AMD EPYC), summing to 21 s.", "r²SCAN relaxation (126 atoms, 2×2×2 k-mesh, 5 steps): 85 s on 16 vCPUs (AMD EPYC).", "r²SCAN single point with band energies, 4 runs (6 atoms): from 4 s (21 k-points, bands at 5 k-points) to 6 s (175 k-points, bands at 93 k-points) on 4 vCPUs (AMD EPYC), summing to 20 s.", "r²SCAN single point with band energies (126 atoms, 1 k-point, bands at 1 k-point): 27 s on 16 vCPUs (Intel Xeon).", "The learned potential PET-MAD, relaxations of the shaken end members, with the choice of their supercell (126 atoms): 70 s on 4 vCPUs (AMD EPYC).", "HSE06 single point with band energies, 4 runs (6 atoms, bands at 5 k-points): from 8 s (175 k-points) to 9 s (21 k-points) on 16 vCPUs (AMD EPYC), summing to 35 s.", "icet and the learned potential PET-MAD, search for a special quasirandom structure, and its relaxation to start DFT from (126 atoms): 63 s on 4 vCPUs (AMD EPYC).", "r²SCAN+SOC single point with band energies, 2 runs (6 atoms, 21 k-points, bands at 5 k-points): 6 to 8 s each on 4 vCPUs (AMD EPYC).", "HSE06 single point with unfolded bands (126 atoms, 1 k-point, bands at 1 k-point): 25 min on 16 vCPUs (AMD EPYC).", "Together these used 7.7 vCPU-hours.", "Of these, the runs added for a random alloy's supercell (methods run: r²SCAN, a learned potential, HSE06, r²SCAN+SOC) used 7.7 vCPU-hours.", "A calculation may also rest on runs that weren't added for it.", "Its runs, timed or not, include those on its pure end members."]}}